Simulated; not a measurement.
{"formula": "TaVO5", "space_group": "P2_1/c", "property": "relaxed structure and formation energy", "method": {"name": "r²SCAN", "program": "dft", "known_error": "On oxides and halides in our tests, it missed measured formation enthalpies by 0.07 eV per atom and volumes by 1% on average. Its competing phases and elements may have used any of our builds. Put on one zero, their energies agreed within 0.13 meV per atom in nine of ten, but about one magnetic run in fifty ended in another state."}, "notes": ["A learned potential took the relaxation's first steps, and DFT finished it. No distortion of lower symmetry was looked for, except any that an order of spins or orbitals brings, so the crystal may be unstable against one.", "The values with spin–orbit coupling rest on a further run, with no atom moved. All the others leave it out.", "The hull is built from a list of measured and predicted phases of these elements, in the same method. Most of those were relaxed by a learned potential and then loosely by DFT, which in a few left the potential's cell as it was.", "In our tests the cohesive energies of 22 transition metals missed by 0.4 eV per atom on average, and a compound carries its elements' errors in proportion.", "A label such as Ta1 counts that element's sites, in the structure's order.", "The formation energy is relative to bcc Ta, bcc V and O₂ molecules.", "In our tests on thirteen oxides of pentavalent V, the gap in r²SCAN was from 13% narrower than the measured one to 30% wider, and more often wider."], "values": {"formation_energy_eV_per_atom": -2.834, "energy_above_hull_meV_per_atom": 0, "cohesive_energy_eV_per_atom": 6.67, "band_gap_eV": 2.62, "gap_is_direct": true, "least_direct_gap_eV": 2.62, "density_g_per_cm3": 4.53, "volume_Å3_per_atom": 16.32, "magnetic_order": "none", "formation_energy_with_spin_orbit_eV_per_atom": -2.831, "band_gap_with_spin_orbit_eV": 2.61, "least_direct_gap_with_spin_orbit_eV": 2.61, "dimensions_of_bonding": 3, "is_polar": false, "nearest_neighbours_Å": {"V–O": 1.69, "Ta–O": 1.9}, "neighbours": {"Ta1 and Ta2": "6 O at 1.90 to 2.05 Å [TaO₆ octahedron, angles 86 to 94°]", "V1 and V2": "4 O at 1.69 to 1.72 Å [VO₄ tetrahedron]", "O1 and O10": "2 Ta at 1.90 to 1.91 Å (169 to 170° apart)", "O2, O3, O4, O5, O6, O7, O8 and O9": "1 V at 1.69 to 1.72 Å and 1 Ta at 1.96 to 2.05 Å (V–O–Ta 157 to 174°)"}, "shortest_distances_of_other_pairs_Å": {"Ta–V": 3.63, "Ta–Ta": 3.79}, "lowest_mixture_of_other_formulas": [{"formula": "Ta9VO25", "space_group": "I-4", "share_of_atoms": 0.556, "formation_energy_eV_per_atom": -3.051, "structure_is_from": "the Materials Project"}, {"formula": "V2O5", "space_group": "P4/n", "share_of_atoms": 0.444, "formation_energy_eV_per_atom": -2.478, "structure_is_from": "our own calculations"}], "energy_above_that_mixture_meV_per_atom": -37}, "measured": ["Measured on TaVO5 (Pnma): volume 16.19 Å³/atom (diffraction)."], "structure": {"cell": {"a": 13.778, "b": 5.53, "c": 13.901, "beta": 120.34}, "sites": [["Ta", "4e", 0.0587, 0.2472, 0.3578], ["Ta", "4e", 0.4413, 0.7486, 0.7991], ["V", "4e", 0.1544, 0.7406, 0.562], ["V", "4e", 0.3457, 0.2424, 0.9076], ["O", "4e", 0.0054, 0.5197, 0.2604], ["O", "4e", 0.0768, 0.7452, 0.1268], ["O", "4e", 0.1194, 0.5251, 0.9724], ["O", "4e", 0.128, 0.0237, 0.9925], ["O", "4e", 0.2045, 0.248, 0.3654], ["O", "4e", 0.2953, 0.7425, 0.1611], ["O", "4e", 0.3749, 0.522, 0.3669], ["O", "4e", 0.378, 0.0234, 0.3509], ["O", "4e", 0.423, 0.2371, 0.5499], ["O", "4e", 0.4971, 0.0192, 0.757]], "relaxed_in": "r²SCAN", "before_relaxation": {"source": "a calculated one from the Materials Project", "space_group": "P2_1/c", "cell": {"a": 13.772, "b": 5.542, "c": 13.923, "beta": 120.35}, "sites": [["Ta", "4e", 0.0582, 0.247, 0.3573], ["Ta", "4e", 0.442, 0.7477, 0.7994], ["V", "4e", 0.1549, 0.7435, 0.5618], ["V", "4e", 0.3452, 0.2435, 0.9072], ["O", "4e", 0.0029, 0.5099, 0.2558], ["O", "4e", 0.0764, 0.7461, 0.1263], ["O", "4e", 0.1224, 0.5146, 0.9763], ["O", "4e", 0.1263, 0.0158, 0.9879], ["O", "4e", 0.2035, 0.2492, 0.3642], ["O", "4e", 0.2962, 0.7486, 0.1616], ["O", "4e", 0.3749, 0.5164, 0.363], ["O", "4e", 0.3782, 0.0155, 0.3542], ["O", "4e", 0.4226, 0.2447, 0.5501], ["O", "4e", 0.4974, 0.0101, 0.7533]]}}, "notes_on_the_results": {"notes": ["Through its 6 O, each Ta shares corners with 2 Ta (Ta–O–Ta 169 to 170°) and 4 V. Through its 4 O, each V shares corners with 4 Ta.", "The V₂O₅ in the mixture lies 12 meV per atom below a measured form, which is in space group Pmmn (COD 2020756).", "Another structure of this formula, a measured one (COD 1001386) in space group Pnma, is level with the crystal, and has nearly the same volume.", "The relaxed crystal is itself among the listed phases, one from the Materials Project, and the Materials Project or the COD lists a sample in its space group.", "No moments survive from a start with parallel spins.", "The band gap is direct, at Γ."]}, "run_times": {"relaxation_and_ground_state": ["The learned potential PET-OMat, first guess at the structure, which DFT may not use (56 atoms): 22 s on 4 vCPUs (AMD EPYC).", "r²SCAN single point, 3 runs (56 atoms): from 10 s (12 k-points) to 22 s (12 k-points, spin-polarised) on 16 vCPUs (AMD EPYC), summing to 52 s.", "r²SCAN relaxation (56 atoms, 12 k-points, 16 steps): 71 s on 16 vCPUs (AMD EPYC).", "r²SCAN single point with band energies, 2 runs (56 atoms, 12 k-points): 18 s (bands at 7 k-points) and 53 s (bands at 73 k-points) on 16 vCPUs (AMD EPYC).", "r²SCAN+SOC single point with band energies (56 atoms, 12 k-points, bands at 13 k-points): 75 s on 16 vCPUs (AMD EPYC).", "Together these used 73 vCPU-minutes."]}}